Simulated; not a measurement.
{"formula": "Nb3GaC", "space_group": "Cmcm", "property": "surface energy and work function", "of": {"face": "(0 1 0)", "termination": "Ga, with 2 Nb at 1.33 Å beneath it as cut"}, "method": {"name": "r²SCAN on a slab", "program": "dft", "known_error": "In our r²SCAN tests, work functions were 0.2 eV too low on average and up to 0.7 (37 faces of 16 crystals), and five elements' mean surface energies within 21% of measurement; compounds' are untested."}, "notes": ["The surface stress is rough: in our test on one face of a metal, it went from 0.8 to 1.9 N/m with the mesh and the thickness.", "The cut isn't flat, but goes round some atoms.", "The cut breaks 28.8 Nb–Ga (2.65 to 2.81 Å) and 14.4 Nb–Nb (3.15 Å) bonds per nm², for the two new faces together.", "The slab is bare and stoichiometric. A learned potential (PET-OMat) chose its cut and starting positions, from which r²SCAN relaxed it. A reconstruction may have been missed, and no other thickness was tried."], "values": {"surface_energy_J_per_m2": 2.45, "work_function_eV": 4.56, "tensile_surface_stress_averaged_over_directions_N_per_m": 1.5, "outer_atoms_move_out_from_slab_middle_A": {"Ga": -0.01}}, "structure": {"cell": {"a": 3.293, "b": 10.716, "c": 8.425}, "sites": [["Nb", "4c", 0, 0.0502, 0.25], ["Nb", "8f", 0, 0.3684, 0.0515], ["Ga", "4c", 0, 0.7444, 0.25], ["C", "4a", 0, 0, 0]], "relaxed_in": "r²SCAN", "starting_structure": "a calculated one from the Open Quantum Materials Database", "slab": {"atoms": 30, "thickness_A": 16.1, "surface_cell": {"a": 3.29, "b": 8.42, "gamma": 90.0}}}, "ground_state": {"method": "r²SCAN", "program": "dft", "energy_above_hull_meV_per_atom": 0, "magnetic_order": "none"}, "run_times": {"this_property": ["The learned potential PET-OMat, first guess at the structure, which DFT may not use (10 atoms): 9 s on 4 vCPUs (Intel Xeon).", "The learned potential PET-OMat, screening and relaxations of candidate slabs, 3 runs (at most 112 atoms): from 45 s (1 face) to 4.3 min (13 faces) on 16 vCPUs, summing to 6.0 min.", "r²SCAN relaxation in a fixed cell (50 atoms, 25 k-points, cell with vacuum, 6 steps): 77 s on 16 vCPUs (Intel Xeon).", "r²SCAN single point (50 atoms, 56 k-points, cell with vacuum): 46 s on 16 vCPUs (AMD EPYC).", "r²SCAN single point, 3 runs (10 atoms): from 53 s (1,360 k-points) to 2.0 min (1,547 k-points) on 4 vCPUs, summing to 4.0 min.", "r²SCAN relaxation in a fixed cell, 2 runs (cell with vacuum): 30 s (30 atoms, 55 k-points, 5 steps) and 57 s (20 atoms, 121 k-points, 6 steps) on 16 vCPUs (AMD EPYC).", "r²SCAN single point, 2 runs (cell with vacuum): 32 s (30 atoms, 119 k-points) and 52 s (20 atoms, 170 k-points) on 16 vCPUs (AMD EPYC).", "Together these used 3.2 vCPU-hours.", "These runs were for 3 cuts of its faces together."]}}